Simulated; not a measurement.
{"formula": "C11H12F3NO2", "space_group": "P2_1", "property": "orbital make-up of the electronic states", "method": {"name": "r²SCAN+rVV10, with Löwdin's projections of the states", "program": "our DFT code", "known_error": "In our tests on 61 crystals, our DFT code and VASP agreed within 0.05 eV on a centre and 1 point on a share nine times in ten, but another choice of orbitals often changes a share by 10 to 60% of itself, and typically moves a centre by 0.1 eV, or by 0.3 for an early metal's d and 0.7 for a metal's p."}, "notes": ["Our DFT code projects the states on free atoms' orbitals, made orthogonal by Löwdin's method, and our own script averages over energy, so counts and shares are approximate.", "A shell's centre is the mean energy of the middle 80% of its filled states, over all its element's atoms, and its marks are the means around their 10% and 90% points. Its count includes its share of the bonds, so a formally empty shell has one too.", "Energies are from the valence-band top, and states are counted down to −12 eV. A shell may have gaps between its marks, so its centre is a mean and needn't be a level. Weight in a distant band can pull a mark far out, and the centre too.", "The shares of the highest filled and the lowest empty state are means over any states that are degenerate with them. Those within 0.3 eV can differ, since a flatter band nearby can outweigh that state.", "The rest of the states lies in shells that aren't named, such as most elements' outer s, or in no orbital, as between the atoms.", "The remaining notes are on the crystal's structure and ground state.", "In a crystal of molecules, the gap in r²SCAN+rVV10 was typically 35 to 45% narrower than by G₀W₀ in our tests."], "caution": "Some of these results are doubtful; see the notes after them.", "structure": {"cell": {"a": 8.614, "b": 4.931, "c": 13.725, "beta": 107.16}, "sites": [["C", "2a", 0.1169, 0, 0.2681], ["C", "2a", 0.1359, 0.1138, 0.4476], ["C", "2a", 0.1757, 0.537, 0.8], ["C", "2a", 0.1833, 0.8297, 0.0263], ["C", "2a", 0.1852, 0.9456, 0.3805], ["C", "2a", 0.195, 0.0742, 0.5521], ["C", "2a", 0.2138, 0.8889, 0.2013], ["C", "2a", 0.2938, 0.7351, 0.4194], ["C", "2a", 0.305, 0.8658, 0.5906], ["C", "2a", 0.3425, 0.4262, 0.8413], ["C", "2a", 0.3541, 0.6968, 0.5242], ["H", "2a", 0.0522, 0.279, 0.4175], ["H", "2a", 0.0987, 0.2176, 0.2546], ["H", "2a", 0.115, 0.9139, 0.9529], ["H", "2a", 0.156, 0.2068, 0.6033], ["H", "2a", 0.1576, 0.7538, 0.7979], ["H", "2a", 0.1521, 0.6148, 0.0291], ["H", "2a", 0.2158, 0.6663, 0.2039], ["H", "2a", 0.3135, 0.8493, 0.0356], ["H", "2a", 0.3393, 0.9628, 0.2299], ["H", "2a", 0.3334, 0.6006, 0.3689], ["H", "2a", 0.3526, 0.8365, 0.6723], ["H", "2a", 0.4391, 0.5333, 0.5535], ["O", "2a", 0.0577, 0.1207, 0.7685], ["O", "2a", 0.1373, 0.9801, 0.1016], ["N", "2a", 0.051, 0.3764, 0.7696], ["F", "2a", 0.3632, 0.2821, 0.9274], ["F", "2a", 0.3879, 0.264, 0.7753], ["F", "2a", 0.4484, 0.6347, 0.8634]], "relaxed_in": "r²SCAN+rVV10", "starting_structure": "a measured one from the Crystallography Open Database"}, "values": {"filled_shells": {"C 2p": {"electrons_per_atom": 2.7, "centre_eV": -4.6, "lower_mark_eV": -9.2, "upper_mark_eV": -0.6}, "H 1s": {"electrons_per_atom": 0.7, "centre_eV": -5.28, "lower_mark_eV": -10.0, "upper_mark_eV": -1.9}, "O 2p": {"electrons_per_atom": 4.5, "centre_eV": -2.83, "lower_mark_eV": -7.6, "upper_mark_eV": -0.1}, "N 2p": {"electrons_per_atom": 2.5, "centre_eV": -6.79, "lower_mark_eV": -10.2, "upper_mark_eV": -3.4}, "F 2p": {"electrons_per_atom": 5.2, "centre_eV": -5.84, "lower_mark_eV": -9.5, "upper_mark_eV": -4.0}}, "shares_within_0.3_eV_of_the_valence_band_top_percent": {"O 2p": 47, "C 2p": 39, "H 1s": 11, "the rest": 2}, "shares_within_0.3_eV_of_the_conduction_band_bottom_percent": {"C 2p": 44, "N 2p": 30, "O 2p": 16, "F 2p": 4, "H 1s": 1, "the rest": 5}, "shares_of_the_highest_filled_state_percent": {"C 2p": 52, "O 2p": 36, "H 1s": 10, "the rest": 1}, "shares_of_the_lowest_empty_state_percent": {"C 2p": 44, "N 2p": 30, "O 2p": 16, "F 2p": 4, "H 1s": 1, "the rest": 5}}, "ground_state": {"method": "r²SCAN+rVV10", "program": "our DFT code", "energy_above_hull_meV_per_atom": 352, "magnetic_order": "none"}, "notes_on_the_results": {"notes": ["What a shell has below the lowest energy that is counted, as in the 2s bands of N, O and F, is left out, so its count can be short. That limit may run through a band here, so the marks and centres of N 2p may depend on it.", "The remaining notes are on the crystal's structure and ground state.", "Its volume ends 10% smaller than in the measured structure from which it began. The calculation leaves out thermal and zero-point expansion."]}, "run_times": {"this_property": ["Our DFT code, r²SCAN+rVV10 single point with density of states (58 atoms, 45 k-points, 385-point k-mesh for the density of states): 3.3 min on 16 vCPUs (Intel Xeon)."]}}